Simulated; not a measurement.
{"formula": "Ti10Si3Sb3", "space_group": "P-62m", "property": "electric field gradients and quadrupole couplings", "method": {"name": "r²SCAN", "program": "dft", "known_error": "In our tests on 74 crystals, 83 quadrupole couplings of various elements lay typically 10% from the measured ones, and within 25% four times in five, though small ones can be far off."}, "notes": ["The gradients are for atoms at rest. Vzz is the tensor's principal value of largest size. A coupling is the size of eQVzz/h, for the isotope's tabulated quadrupole moment Q (Stone, IAEA, INDC(NDS)-0833, 2021). A site's number counts its element's sites in the structure's order.", "Spin–orbit coupling is left out, which can move the gradients at and beside Sb. In our tests it moved some heavy elements' by next to nothing, and Bi's in Bi₂Se₃ by over half."], "caution": "Some of these results are doubtful; see the notes after them.", "structure": {"cell": {"a": 7.727, "c": 5.267}, "sites": [["Ti", "3f", 0.2545, 0, 0], ["Ti", "3g", 0.7622, 0, 0.5], ["Ti", "4h", "1/3", "2/3", 0.2361], ["Si", "3f", 0.6166, 0, 0], ["Sb", "3g", 0.3996, 0, 0.5]], "relaxed_in": "r²SCAN", "starting_structure": "a guess, made by putting other elements into a structure that a learned potential had relaxed, and scaling its cell"}, "values": {"sites": {"Ti1": {"Vzz_1e21_V_per_m2": -3.53, "asymmetry": 0.0, "isotope": "49Ti", "quadrupole_coupling_size_MHz": 21.1, "highest_NQR_line_MHz": 4.52}, "Ti2": {"Vzz_1e21_V_per_m2": -1.42, "asymmetry": 0.52, "isotope": "49Ti", "quadrupole_coupling_size_MHz": 8.45, "highest_NQR_line_MHz": 1.76}, "Ti3": {"Vzz_1e21_V_per_m2": -1.8, "asymmetry": 0.0, "isotope": "49Ti", "quadrupole_coupling_size_MHz": 10.7, "highest_NQR_line_MHz": 2.3}, "Si": {"Vzz_1e21_V_per_m2": 3.25, "asymmetry": 0.84}, "Sb": {"Vzz_1e21_V_per_m2": -12.4, "asymmetry": 0.99, "isotope": "121Sb", "quadrupole_coupling_size_MHz": 163, "highest_NQR_line_MHz": 43.2}}}, "ground_state": {"method": "r²SCAN", "program": "dft", "energy_above_hull_meV_per_atom": 90, "magnetic_order": "none"}, "notes_on_the_results": {"notes": ["By Löwdin's projections, Sb's p orbital along the axis of Vzz holds 1.32 electrons, and the two across it 1.24 each on average. These counts move charge from anions to cations, so they compare only between sites with like neighbours, and to about 0.03 electron. In our tests an imbalance of under 0.2 electron followed the gradient poorly.", "At Ti1, Ti2, Ti3 and Si, a coarser mesh of k-points may change the gradient by up to a quarter, or by 0.04 × 10²¹ V/m² where it is small.", "Where the asymmetry is near 1, Vzz's sign and axis say little."]}, "run_times": {"this_property": ["r²SCAN single point with electric field gradients (16 atoms, 972 k-points): 32 s on 16 vCPUs (Intel Xeon).", "r²SCAN single point with electric field gradients (16 atoms, 490 k-points): 65 s on 4 vCPUs (Intel Xeon).", "r²SCAN single point (16 atoms, 490 k-points): 1.9 min on 4 vCPUs (Intel Xeon).", "Together these used 21 vCPU-minutes."]}}